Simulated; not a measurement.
{"formula": "YO2", "space_group": "P-1", "property": "band gap", "method": {"name": "HSE06, without phonons or spin–orbit coupling", "program": "dft", "known_error": "We have no test on such magnets, and in our tests on 44 magnetic insulators of 3d metals HSE06 missed the measured gap by 0.7 eV on average."}, "notes": ["The least direct gap is taken within one spin.", "HSE06's band edges were sought on its k-mesh, at points where the ground state's bands lie at or near their edges, and where its own levels pointed to a narrower gap. So a place that symmetry doesn't fix is usually taken from those bands, and is only rough.", "Coordinates of k are in the reciprocal axes of the conventional cell.", "The remaining notes are on the crystal's structure and ground state.", "r²SCAN can choose the wrong magnetic order, or give one to a crystal that really has none."], "caution": "The crystal's structure or ground state is in some doubt; see the notes after the results.", "values": {"band_gap_eV": 2.44, "gap_type": "indirect", "valence_top_at": "Γ", "conduction_bottom_at": "near k = (−0.27, 0.49, 0.03)", "least_direct_gap_eV": 2.65, "least_direct_gap_at": "near k = (0.29, 0.14, −0.17)", "sizes_of_the_largest_moments_within_atomic_spheres_μB": {"O": 0.31}}, "structure": {"cell": {"a": 3.718, "b": 5.601, "c": 6.576, "alpha": 112.44, "beta": 104.65, "gamma": 90.51}, "sites": [["Y", "1a", 0, 0, 0], ["Y", "2i", 0.3454, 0.4235, 0.7033], ["O", "2i", 0.1427, 0.9625, 0.4551], ["O", "2i", 0.1638, 0.376, 0.3205], ["O", "2i", 0.4921, 0.2261, 0.9476]], "relaxed_in": "r²SCAN", "starting_structure": "a calculated one from the Alexandria database"}, "ground_state": {"method": "r²SCAN", "program": "dft", "energy_above_hull_meV_per_atom": 72, "band_gap_eV": 0.92, "magnetic_order": "ferromagnetic", "kind_of_order_is_decided_in_this_method": false}, "notes_on_the_results": {"notes": ["Both edges belong to the minority spin.", "The remaining notes are on the crystal's structure and ground state.", "Another structure of this formula, one built by analogy with a form of NdO₂, in space group C2/m, lies 71 meV per atom below the crystal.", "The magnetic order is undecided, since the lowest states are too close to rank with confidence.", "The gap depends on the order: in r²SCAN and on the same k-points, another state, with opposed spins and no net moment, has a gap that is 0.13 eV wider."]}, "run_times": {"this_property": ["HSE06 single point with band energies (9 atoms, 54 k-points, bands at 13 k-points, spin-polarised): 31 s on 16 vCPUs (AMD EPYC)."]}}